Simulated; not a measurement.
{"formula": "Na2Mn2Cl7", "space_group": "C2/m", "property": "effective masses", "method": {"name": "r²SCAN+U+rVV10 without spin–orbit coupling or phonons, as the bare bands' conductivity masses, averaged over each edge's carriers at 300 K", "program": "The DFT code and BoltzTraP2 26.3.1"}, "notes": ["A carrier's mass is the harmonic mean over directions.", "The distance to the next band is the least at one k-point, among the states within 0.1 eV of the edge.", "The masses are averaged over magnetic domains.", "The moments are held in their order, which a real crystal may have lost at 300 K. Another order, even of nearly the same energy, can halve or double a heavy mass.", "These masses can depend strongly on the U, and with the same U two codes differed by a quarter in one of our tests. Real carriers in such a crystal may hop as small polarons, which are left out.", "The remaining notes are on the crystal's structure and ground state.", "In our tests on five chlorides and bromides, the gap in r²SCAN with a U was up to 1.5 eV too narrow.", "r²SCAN+U+rVV10 can choose the wrong magnetic order, or give one to a crystal that really has none."], "caution": "Some of these results are doubtful; see the notes after them.", "structure": {"cell": {"a": 7.77, "b": 11.742, "c": 6.501, "beta": 95.47}, "sites": [["Na", "4g", 0, 0.3029, 0], ["Mn", "4i", 0.2774, 0, 0.376], ["Cl", "2c", 0, 0, 0.5], ["Cl", "4i", 0.4239, 0, 0.732], ["Cl", "8j", 0.2362, 0.1816, 0.2437]], "relaxed_in": "r²SCAN+U+rVV10 (U = 1.7 eV on Mn)", "starting_structure": "a calculated one from the Alexandria database"}, "values": {"electron_mass_mₑ": 4.9, "electron_masses_by_direction_mₑ": {"at 5° from [10−1]": 2.8, "along b": 5.3, "at 5° from [101]": 14}, "electron_density_of_states_mass_mₑ": 6.0, "effective_density_of_conduction_states_at_300_K_per_cm3": 3.7e+20, "distance_to_the_next_conduction_band_of_its_spin_eV": 3.17, "hole_mass_mₑ": 3.2, "hole_masses_by_direction_mₑ": {"at 14° from a": 1.5, "along b": 6.5, "at 14° from the normal to the ab plane": 7.9}, "hole_density_of_states_mass_mₑ": 5.2, "effective_density_of_valence_states_at_300_K_per_cm3": 3e+20, "distance_to_the_next_valence_band_of_its_spin_eV": 0.17}, "ground_state": {"method": "r²SCAN+U+rVV10", "program": "dft", "energy_above_hull_meV_per_atom": 76, "magnetic_order": "antiferromagnetic", "kind_of_order_is_decided_in_this_method": false}, "notes_on_the_results": {"notes": ["The magnetic cell is twice as large as the crystal's primitive cell. That folds the bands, so the next band can be the same one, brought from another wavevector.", "The remaining notes are on the crystal's structure and ground state.", "The magnetic order is undecided, since the lowest states are too close to rank with confidence.", "The gap depends on the order: in r²SCAN+U+rVV10 and on the same k-points, another state, with a net moment of 9.0 μB per formula unit, has a gap that is 0.25 eV narrower."], "on_the_method": {"known_error": "We have no test on magnets or on bands as narrow as its electrons' and holes', whose masses depend strongly on the functional and the U, and whose real carriers often hop as small polarons."}}, "run_times": {"this_property": ["r²SCAN+U+rVV10 single point with band energies, 5 runs (22 atoms, 80 k-points, spin-polarised): from 49 s (bands at 273 k-points) to 3.3 min (bands at 320 k-points) on 16 vCPUs, summing to 9.1 min.", "BoltzTraP2, band interpolation and Boltzmann transport (22 atoms, 12 bands, 575 irreducible k-points): 8 s on 4 vCPUs (AMD EPYC).", "Together these used 2.4 vCPU-hours."]}}